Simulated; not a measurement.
{"series": "A molecule breaks one of a surface atom's bonds (the etchant: HF; the surface: Si(100)-(2×1), with one H on each dimer atom; the site: 1; the bond: to *Ge (a back bond); the atom's end groups: F; the atom's bonds to the solid: 3; the atom's replaced neighbours: 3 Ge)", "what_changes": "the proton's relay", "about": "These values are gathered from the members' own records, and the series may have further members that aren't given here. A pair of members is compared in the methods that have both. The methods disagree on it if two put it in opposite orders, each by more than any stated margin, and it's otherwise too close to tell if one is within that margin. Signs are counted likewise. A percentage is null where the mean size is within the margin. Agreement between methods doesn't show that they're right.", "quantities": [{"quantity": "the adsorption energy, in eV", "methods_and_checks": ["Plane-wave PAW DFT on slabs in the DFT code, with no zero-point terms. A learned potential proposed the structures, r²SCAN+rVV10 converged them, and any other method is a single point on those. Where 17 saddles from the same search were set against experiments, mostly for small molecules on silicon and metals, r²SCAN+rVV10's energy from the gas was off by 0.38 eV on average (70% of their mean size), and too low in 16. Against seven measured activation energies of eliminations from silanes, halodisilanes and germanes in the gas, r²SCAN+rVV10 with zero-point terms was off by 0.18 eV on average (8%), and missed our mark on the changes between like reactions (0.28 eV off, or about 100% of their mean size). On those molecules ωB97M-V (7%) and CCSD(T) (5%) met our marks. The highest step of one atom's removal didn't predict the measured activation energies of eight whole etches of Si and SiO₂, and missed our mark. Three of those, all by halogens or their atoms, had a stage for which no path to a stable product was found, and the other five were off by 0.8 eV on average (about 80%). RPBE has no dispersion term, so can put a state that dispersion binds, as it does a large adsorbed molecule, far too high. The methods' agreement is therefore also counted without it."], "members": [{"member": "H₂O", "note": "Its own record lists a doubt. Its path starts with one bond already parted, for which no saddle was located.", "r²SCAN+rVV10": -0.9, "HSE06-D3(BJ)": -0.77, "rev-vdW-DF2": -0.78, "RPBE": -0.03, "ωB97M-V": -0.85}, {"member": "none", "note": "Its own record lists a doubt.", "r²SCAN+rVV10": -0.37, "HSE06-D3(BJ)": -0.31, "rev-vdW-DF2": -0.32, "RPBE": -0.06, "ωB97M-V": -0.36}], "agreement": {"margin": 0.03, "all methods but RPBE": {"on_each_member's_sign": {"agree": 2, "disagree": 0}, "on_each_pair's_order": {"agree": 1, "disagree": 0}}, "all methods": {"on_each_member's_sign": {"agree": 1, "disagree": 0, "too_close_to_tell": 1}, "on_each_pair's_order": {"agree": 0, "disagree": 0, "too_close_to_tell": 1}}, "HSE06-D3(BJ) against r²SCAN+rVV10": {"on_each_member's_sign": {"agree": 2, "disagree": 0}, "on_each_pair's_order": {"agree": 1, "disagree": 0}, "mean_difference": 0.095, "mean_absolute_difference_as_percent_of_the_mean_size": 15.0, "mean_absolute_difference_in_changes_between_members_as_percent_of_their_mean_size": 13.2}, "rev-vdW-DF2 against r²SCAN+rVV10": {"on_each_member's_sign": {"agree": 2, "disagree": 0}, "on_each_pair's_order": {"agree": 1, "disagree": 0}, "mean_difference": 0.085, "mean_absolute_difference_as_percent_of_the_mean_size": 13.4, "mean_absolute_difference_in_changes_between_members_as_percent_of_their_mean_size": 13.2}, "ωB97M-V against r²SCAN+rVV10": {"on_each_member's_sign": {"agree": 2, "disagree": 0}, "on_each_pair's_order": {"agree": 1, "disagree": 0}, "mean_difference": 0.03, "mean_absolute_difference_as_percent_of_the_mean_size": 4.7, "mean_absolute_difference_in_changes_between_members_as_percent_of_their_mean_size": 7.5}, "RPBE against r²SCAN+rVV10": {"on_each_member's_sign": {"agree": 1, "disagree": 0, "too_close_to_tell": 1}, "on_each_pair's_order": {"agree": 0, "disagree": 0, "too_close_to_tell": 1}, "mean_difference": 0.59, "mean_absolute_difference_as_percent_of_the_mean_size": 92.9, "mean_absolute_difference_in_changes_between_members_as_percent_of_their_mean_size": 105.7}}}, {"quantity": "the reaction energy, in eV", "methods_and_checks": ["Plane-wave PAW DFT on slabs in the DFT code, with no zero-point terms. A learned potential proposed the structures, r²SCAN+rVV10 converged them, and any other method is a single point on those. Where 17 saddles from the same search were set against experiments, mostly for small molecules on silicon and metals, r²SCAN+rVV10's energy from the gas was off by 0.38 eV on average (70% of their mean size), and too low in 16. Against seven measured activation energies of eliminations from silanes, halodisilanes and germanes in the gas, r²SCAN+rVV10 with zero-point terms was off by 0.18 eV on average (8%), and missed our mark on the changes between like reactions (0.28 eV off, or about 100% of their mean size). On those molecules ωB97M-V (7%) and CCSD(T) (5%) met our marks. The highest step of one atom's removal didn't predict the measured activation energies of eight whole etches of Si and SiO₂, and missed our mark. Three of those, all by halogens or their atoms, had a stage for which no path to a stable product was found, and the other five were off by 0.8 eV on average (about 80%). RPBE has no dispersion term, so can put a state that dispersion binds, as it does a large adsorbed molecule, far too high. The methods' agreement is therefore also counted without it. A relay comes back unchanged, so it can't change this energy. Any differences here only show which forms of the surface and the product each case's search found."], "members": [{"member": "H₂O", "note": "Its own record lists a doubt.", "r²SCAN+rVV10": -0.76, "HSE06-D3(BJ)": -0.53, "rev-vdW-DF2": -0.63, "RPBE": -0.25, "ωB97M-V": -0.73}, {"member": "none", "note": "Its own record lists a doubt.", "r²SCAN+rVV10": -0.76, "HSE06-D3(BJ)": -0.53, "rev-vdW-DF2": -0.63, "RPBE": -0.24, "ωB97M-V": -0.73}], "agreement": {"margin": 0.03, "all methods but RPBE": {"on_each_member's_sign": {"agree": 2, "disagree": 0}, "on_each_pair's_order": {"agree": 0, "disagree": 0, "too_close_to_tell": 1}}, "all methods": {"on_each_member's_sign": {"agree": 2, "disagree": 0}, "on_each_pair's_order": {"agree": 0, "disagree": 0, "too_close_to_tell": 1}}, "HSE06-D3(BJ) against r²SCAN+rVV10": {"on_each_member's_sign": {"agree": 2, "disagree": 0}, "on_each_pair's_order": {"agree": 0, "disagree": 0, "too_close_to_tell": 1}, "mean_difference": 0.23, "mean_absolute_difference_as_percent_of_the_mean_size": 30.3, "mean_absolute_difference_in_changes_between_members_as_percent_of_their_mean_size": null}, "rev-vdW-DF2 against r²SCAN+rVV10": {"on_each_member's_sign": {"agree": 2, "disagree": 0}, "on_each_pair's_order": {"agree": 0, "disagree": 0, "too_close_to_tell": 1}, "mean_difference": 0.13, "mean_absolute_difference_as_percent_of_the_mean_size": 17.1, "mean_absolute_difference_in_changes_between_members_as_percent_of_their_mean_size": null}, "ωB97M-V against r²SCAN+rVV10": {"on_each_member's_sign": {"agree": 2, "disagree": 0}, "on_each_pair's_order": {"agree": 0, "disagree": 0, "too_close_to_tell": 1}, "mean_difference": 0.03, "mean_absolute_difference_as_percent_of_the_mean_size": 3.9, "mean_absolute_difference_in_changes_between_members_as_percent_of_their_mean_size": null}, "RPBE against r²SCAN+rVV10": {"on_each_member's_sign": {"agree": 2, "disagree": 0}, "on_each_pair's_order": {"agree": 0, "disagree": 0, "too_close_to_tell": 1}, "mean_difference": 0.515, "mean_absolute_difference_as_percent_of_the_mean_size": 67.8, "mean_absolute_difference_in_changes_between_members_as_percent_of_their_mean_size": null}}}]}